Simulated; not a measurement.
{"title": "HCl turning OH into H₂O, on hydroxylated monoclinic ZrO₂(001), with 7.5 bridging OH per nm²", "sort": "an anion's removal by an acid", "process": "chemical etching, by neutral molecules or atoms in a vacuum, with no ions, light or solvent", "equation": "*Zr + *OH + HCl(g) → *Zr–Cl + H₂O(g)", "notation": "A star marks an atom that is bound to the rest of the solid, a dot a dangling bond, and (g) one molecule or atom in the gas.", "surface": "hydroxylated monoclinic ZrO₂(001), with 7.5 bridging OH per nm².", "molecules": ["HCl, hydrogen chloride"], "series": [{"series": "A molecule parts over two of the surface's atoms (the proton's relay: none; the surface: hydroxylated monoclinic ZrO₂(001), with 7.5 bridging OH per nm²; the atoms to which its halves are drawn: Zr and OH)", "what_changes": "the etchant", "here": "HCl"}, {"series": "A molecule parts over two of the surface's atoms (the etchant: HCl; the surface: hydroxylated monoclinic ZrO₂(001), with 7.5 bridging OH per nm²; the atoms to which its halves are drawn: Zr and OH)", "what_changes": "the proton's relay", "here": "none"}, {"series": "A molecule parts over two of the surface's atoms (the etchant: HCl; the proton's relay: none; the atoms to which its halves are drawn: a cation and OH)", "what_changes": "the surface and its site", "here": "hydroxylated monoclinic ZrO₂(001), with 7.5 bridging OH per nm²; Zr and OH"}], "method": {"slab": "The slab was cut from the bulk crystal, with 4 trilayers, of which the lowest is held. Water was split on it, at places that were sought with the learned potential PET-MAD and ranked in r²SCAN+rVV10. Its back has the same ending, which is held too. For this record DFT relaxed all but the 36 held atoms of the slab's 120 (Zr₃₂H₁₆O₇₂), in a periodic cell of 10.26 by 10.46 Å at 90° (1.07 nm²) that is 27.5 Å high. The cell's sides and the held atoms' places were set beforehand, with our DFT code, another plane-wave PAW code.", "dft": "Plane-wave PAW DFT in VASP 6.6.1, with a cutoff of 500 eV, the Γ point alone, Gaussian smearing of 0.01 eV and a dipole correction. Each gas is one molecule in a box, at the same cutoff. The PAW datasets are VASP's Cl_h, H_GW, O_GW_new and Zr_sv_GW, whose projectors are applied in real space on slabs. Structures were converged on r²SCAN+rVV10's own forces, to 0.03 eV/Å unless a doubt says otherwise, by our optimiser, in which a learned potential only chooses the next point. Each energy is then a single point from a fresh start, with its total moment held at a whole number. Where a closed shell on a slab had orbitals that polarise easily, or a narrow gap, a start with opposed moments was tried too, and a triplet if that won, if the gap was narrow or, in r²SCAN+rVV10, if one atom had filled and empty levels close together. A molecule with a small gap was tried at other total moments. Other methods began from r²SCAN+rVV10's moments, and on a slab kept an open shell's total. The lowest state is given, and that search can miss a lower one. The values in HSE06-D3(BJ), rev-vdW-DF2 and RPBE are such single points on r²SCAN+rVV10's structures, and not those methods' own minima or saddles. RPBE has no dispersion term, so can put a state that dispersion binds, as it does a large adsorbed molecule, far too high. Short launches in RPBE start each run, seed its spins, and print the charges of r²SCAN+rVV10's orbitals, which they then hold still. Their energies and forces, of which VASP can warn, aren't used. HSE06's exact exchange is on VASP's coarser grid (PRECFOCK = Fast), which by an estimate puts about 1% of such cases off by 0.02 to 0.05 eV, or over 10% of a small value.", "search": "Paths were searched with the potential PET-MAD (PET-MAD-S 1.6, learned from r²SCAN without spin), with D3(BJ) added. From 7 choices of reacting atoms it relaxed 158 poses with the bonds half made, tried to climb from 9 of them to saddles, and drove the bonds from 16 other starts, and found 10 paths, repeats included. The choices were of these sorts: over two bonded atoms; over two atoms that aren't bonded. One of the lowest paths was then tried in DFT. A lower path, or another reaction altogether, may exist. Any barrier between the gas and the path's start wasn't searched for in DFT. Beside those counts, a second search from 27 new starts, with another learned potential, offered DFT two further paths. The lowest product was also sought by a second search, from new starts.", "zero_point_terms": "They are harmonic, from the vibrations of 12 atoms at and around the reacting bonds, with all the others held. DFT's are from central differences of 0.03 Å, which soften the turning of an X–H, so that a free H₂'s or HF's reads up to about 200i cm⁻¹. "}, "known_errors": ["This sort of step hasn't been checked against measurements. Where 17 saddles from the same search were set against experiments, mostly for small molecules on silicon and metals, r²SCAN+rVV10's energy from the gas was off by 0.38 eV on average (70% of their mean size), and too low in 16. These checks, and any counts of repeated searches, are from calculations in our DFT code, another code. The quickest 26 of 28 steps that were searched afresh in both codes had the same sort of outcome, though in one a search found only a part of the path. Their r²SCAN+rVV10 barriers and other energies differed by a mean 0.018 eV (under 2%), and by at most 0.05 eV but for two reaction energies (0.13 and 0.28 eV), whose searches probably found different products. The other 2 weren't compared.", "In a random 44 steps with a whole barrier, a harder search from another seed moved that by a mean 0.04 eV (3%), and lowered no highest saddle by over 0.05 eV, but in two it found only a barrier 0.3 or 0.5 eV (5 or 48%) higher. Of eight with a partial or stray path, it lowered one by 1.05 eV (75% of those barriers' mean). Of 11 with no barrier, it gave a saddle in one. ", "Energies are electronic ones, extrapolated to no smearing, with no zero-point, thermal or entropy terms and no spin–orbit coupling. They hold for this slab and coverage, and the slab's size wasn't varied for this case."], "reacting_bonds": {"mechanism_searched": "The molecule's Cl goes to Zr. Its H goes to OH, which leaves as H₂O.", "site_and_mechanism": "over two bonded atoms", "bonds_to_form": ["Zr97–Cl121", "O114–H122"], "bonds_to_break": ["Cl121–H122"], "bonds_free_to_break_or_stay": ["O114–Zr94", "O114–Zr97"]}, "outcome": "No barrier was found along this path. DFT followed it downhill to the reacted state. It starts 0.22 eV below the reactants apart, with the gas's nearest atom 2.5 Å from one of the surface's. That took a rough scan of the bonds' lengths out of a shallow minimum, which rose by no more than 0.01 eV. The gas can also stay whole, as the adsorbed complex, and the barrier from that is unknown. The step's largest rise is from the path's end to the products apart.", "values": [{"quantity": "barrier from the path's start to its end", "definition": "No saddle was found, in r²SCAN+rVV10. The other methods didn't test that.", "eV": {"r²SCAN+rVV10": 0.0}}, {"quantity": "largest rise", "definition": "Each method's own largest rise from one state to a later one, between the reactants and the products, among the states that it calculated. In r²SCAN+rVV10 it's from the path's end to the products apart. In r²SCAN+rVV10 its surface after the step lies 0.21 eV above the lowest product found, so a better way to the gas may need up to that much less.", "eV": {"r²SCAN+rVV10": 1.2, "HSE06-D3(BJ)": 1.07, "rev-vdW-DF2": 1.01, "RPBE": 0.27}, "agreement": "The slab's 3 methods with dispersion span 0.19 eV, or 16% of r²SCAN+rVV10's value.", "zero_point_term_to_add_eV": {"r²SCAN+rVV10": -0.09}}, {"quantity": "adsorption energy", "definition": "The energy of the adsorbed complex less that of the reactants apart. It's negative where the gas binds, before it reacts. Only places near the reacting sites were searched.", "eV": {"r²SCAN+rVV10": -0.41, "HSE06-D3(BJ)": -0.41, "rev-vdW-DF2": -0.36, "RPBE": 0.01}, "agreement": "The slab's 3 methods with dispersion agree on the sign, and span 0.05 eV, or 12% of r²SCAN+rVV10's value.", "zero_point_term_to_add_eV": {"r²SCAN+rVV10": 0.05}}, {"quantity": "reaction energy", "definition": "The energy of the products apart less that of the reactants apart. It's negative where the step releases energy. The surface after was relaxed from this path's end, and may not be in its lowest form.", "eV": {"r²SCAN+rVV10": 0.23, "HSE06-D3(BJ)": 0.08, "rev-vdW-DF2": 0.17, "RPBE": -0.06}, "agreement": "The slab's 3 methods with dispersion agree on the sign, and span 0.15 eV, or 65% of r²SCAN+rVV10's value. RPBE, without dispersion, has the opposite sign to r²SCAN+rVV10.", "zero_point_term_to_add_eV": {"r²SCAN+rVV10": 0.05}}, {"quantity": "reaction energy to the lowest product found", "definition": "The same equation's energy, to the lowest product of a separate search over sites and conformers, which a learned potential proposed and DFT relaxed. No path to that product was calculated. This case's series take this value. Its route or site: over two bonded atoms. In it Zr93 is bonded to O105, O89, O104, O85, O80, O81 and Cl121; Zr98 is bonded to O108, O91, O85, O101, O82 and Cl121; Cl121 is bonded to Zr98 and Zr93. r²SCAN+rVV10 chose that product, and in RPBE the record's other one is lower.", "eV": {"r²SCAN+rVV10": 0.01, "HSE06-D3(BJ)": -0.11, "rev-vdW-DF2": 0.02, "RPBE": 0.07}, "agreement": "The slab's 3 methods with dispersion lie on both sides of zero, and span 0.13 eV."}, {"quantity": "reaction energy before anything leaves", "definition": "The energy of the path's end less that of the reactants apart.", "eV": {"r²SCAN+rVV10": -0.98, "HSE06-D3(BJ)": -0.99, "rev-vdW-DF2": -0.84, "RPBE": -0.33}, "agreement": "The slab's 3 methods with dispersion agree on the sign, and span 0.15 eV, or 15% of r²SCAN+rVV10's value. RPBE, without dispersion, has the same sign as r²SCAN+rVV10.", "zero_point_term_to_add_eV": {"r²SCAN+rVV10": 0.14}}, {"quantity": "desorption energy of what leaves", "definition": "The energy of the products apart less that of the path's end. It includes the surface's relaxation afterwards, and no barrier to it was searched for. In r²SCAN+rVV10 its surface after the step lies 0.21 eV above the lowest product found, so a better way to the gas may need up to that much less.", "eV": {"r²SCAN+rVV10": 1.2, "HSE06-D3(BJ)": 1.07, "rev-vdW-DF2": 1.01, "RPBE": 0.27}, "agreement": "The slab's 3 methods with dispersion agree on the sign, and span 0.19 eV, or 16% of r²SCAN+rVV10's value. RPBE, without dispersion, has the same sign as r²SCAN+rVV10.", "zero_point_term_to_add_eV": {"r²SCAN+rVV10": -0.09}}], "states": {"about": "All of these are r²SCAN+rVV10's, unless a key names another method. An atom's number is its place in the cell, and a bonded neighbour is any atom within about 1.3 times the sum of the covalent radii, which at a saddle can be a mere contact. Energies count from the surface before the step, with any arriving gas far away. Stiff vibrations are the harmonic ones above 1300 cm⁻¹, of the atoms around the reacting bonds alone. A slab's gap and edges are those of the whole thin slab at its k-points, surface states and underside included, so they aren't the material's own. Where a molecule has no bound empty level, its LUMO is a state of its box. The dipole is the whole cell's, and is positive where its positive end is on top. Bader's charges are from VASP's smooth valence density, in basins that critic2 found, and in tests lay up to 0.23 e from those of our DFT code (about 6% of Si's, and 10% of H's). ", "in_order": [{"state": "the surface before the step", "is": "a minimum", "lengths_Å": {"O114–Zr94": 2.22, "O114–Zr97": 2.16}, "stiff_vibrations_per_cm": [3535, 3810], "bonded_neighbours_Å": {"Zr94": "O108 2.02, O90 2.06, O103 2.20, O86 2.21, O114 2.22, O78 2.24, O82 2.29", "Zr97": "O105 1.96, O92 2.07, O86 2.09, O114 2.16, O102 2.17, O81 2.22", "O114": "H117 0.96, Zr97 2.16, Zr94 2.22"}, "bader_charges_e": {"Zr94": 2.67, "Zr97": 2.64, "O114": -1.32}, "gap_eV": {"r²SCAN+rVV10": 4.39, "HSE06-D3(BJ)": 5.52}, "band_edges_from_the_vacuum_eV": {"r²SCAN+rVV10": {"highest_filled": -7.1, "lowest_empty": -2.71}, "HSE06-D3(BJ)": {"highest_filled": -7.86, "lowest_empty": -2.35}}, "dipole_e_Å": -0.02}, {"state": "the arriving gas", "is": "a molecule of HCl", "lengths_Å": {"Cl121–H122": 1.28}, "stiff_vibrations_per_cm": [2979], "bonded_neighbours_Å": {"Cl121": "H122 1.28", "H122": "Cl121 1.28"}, "bader_charges_e": {"Cl121": -0.3, "H122": 0.3}, "homo_lumo_gap_eV": {"r²SCAN+rVV10": 7.79, "HSE06-D3(BJ)": 8.3}}, {"state": "the adsorbed complex", "is": "a minimum off the path, the lowest that was found with the gas whole, which may lie at another site", "energy_eV": -0.41, "lengths_Å": {"Cl121–H122": 1.32, "H122–O113": 1.81, "H122–Zr93": 2.93}, "stiff_vibrations_per_cm": [2403, 3524, 3819], "bonded_neighbours_Å": {"Zr93": "O105 2.02, O89 2.04, O104 2.19, O85 2.21, O80 2.24, O113 2.27, O81 2.28", "O113": "H119 0.97, Zr98 2.21, Zr93 2.27", "Cl121": "H122 1.32", "H122": "Cl121 1.32"}, "bader_charges_e": {"Zr93": 2.67, "O113": -1.32, "Cl121": -0.42, "H122": 0.38, "sum over the atoms from the gas": -0.04}, "gap_eV": {"r²SCAN+rVV10": 4.38, "HSE06-D3(BJ)": 5.5}, "dipole_e_Å": -0.25}, {"state": "the path's start", "is": "no minimum, but the point from which DFT's free relaxation began, as the potential's search placed it", "energy_eV": -0.22, "lengths_Å": {"Zr97–Cl121": 4.46, "O114–H122": 2.49, "Cl121–H122": 1.28, "O114–Zr94": 2.25, "O114–Zr97": 2.17}}, {"state": "the path's end", "is": "a minimum", "energy_eV": -0.98, "lengths_Å": {"Zr97–Cl121": 2.58, "O114–H122": 0.97, "Cl121–H122": 2.92, "O114–Zr94": 2.62, "O114–Zr97": 2.38}, "stiff_vibrations_per_cm": [1566, 3215, 3623, 3764], "bonded_neighbours_Å": {"Zr94": "O90 2.01, O108 2.05, O103 2.15, O86 2.16, O78 2.18, O82 2.27, O114 2.62", "Zr97": "O105 2.00, O92 2.01, O86 2.16, O102 2.18, O81 2.31, O114 2.38, Cl121 2.58", "O114": "H122 0.97, H117 0.99, Zr97 2.38, Zr94 2.62", "Cl121": "Zr97 2.58", "H122": "O114 0.97"}, "bader_charges_e": {"Zr94": 2.66, "Zr97": 2.63, "O114": -1.39, "Cl121": -0.73, "H122": 0.7}, "gap_eV": {"r²SCAN+rVV10": 3.81, "HSE06-D3(BJ)": 4.8}, "dipole_e_Å": -0.11}, {"state": "the surface after the step", "is": "a minimum", "lengths_Å": {"Zr97–Cl121": 2.55}, "stiff_vibrations_per_cm": [3625], "bonded_neighbours_Å": {"Zr94": "O108 1.99, O90 2.00, O86 2.14, O103 2.15, O78 2.19, O82 2.25", "Zr97": "O92 1.97, O105 1.98, O86 2.15, O102 2.17, O81 2.31, Cl121 2.55", "Cl121": "Zr97 2.55"}, "bader_charges_e": {"Zr94": 2.65, "Zr97": 2.59, "Cl121": -0.72}, "gap_eV": {"r²SCAN+rVV10": 3.8, "HSE06-D3(BJ)": 4.8}, "band_edges_from_the_vacuum_eV": {"r²SCAN+rVV10": {"highest_filled": -7.01, "lowest_empty": -3.21}, "HSE06-D3(BJ)": {"highest_filled": -7.65, "lowest_empty": -2.86}}, "dipole_e_Å": -0.33}, {"state": "the leaving gas", "is": "a molecule of H₂O", "lengths_Å": {"O114–H122": 0.96}, "stiff_vibrations_per_cm": [1635, 3784, 3888], "bonded_neighbours_Å": {"O114": "H122 0.96, H117 0.96", "H122": "O114 0.96"}, "bader_charges_e": {"O114": -1.25, "H122": 0.62}, "homo_lumo_gap_eV": {"r²SCAN+rVV10": 7.19, "HSE06-D3(BJ)": 7.95}}]}, "structures": {"about": "Positions in Å of the reacting groups and the atoms that hold them, with the vacuum along +z. The minima and saddles are r²SCAN+rVV10's. The slab is periodic in its plane, so two bonded atoms may be printed a cell apart.", "the path's start": "O78 0.89 3.57 13.70; O81 2.78 6.53 14.23; O82 2.77 1.30 14.23; O86 3.22 3.99 14.53; O90 -0.04 1.78 15.34; O92 5.09 7.00 15.34; Zr94 1.73 2.80 15.64; Zr97 3.82 5.46 15.88; O102 5.64 4.42 16.44; O103 0.52 4.45 16.44; O105 2.46 6.54 16.80; O108 2.50 1.34 16.80; O114 2.97 3.92 17.14; H117 3.56 3.24 17.50; Cl121 3.89 5.37 20.33; H122 3.11 4.91 19.42", "the path's end": "O78 0.92 3.53 13.66; O81 2.82 6.56 14.23; O82 2.75 1.29 14.25; O86 3.22 4.00 14.71; O90 -0.03 1.74 15.30; O92 5.11 6.99 15.24; Zr94 1.66 2.79 15.57; Zr97 3.91 5.58 16.01; O102 5.65 4.31 16.37; O103 0.55 4.43 16.40; O105 2.23 6.41 16.70; O108 2.64 1.51 16.84; O114 3.05 3.92 17.49; H117 3.22 2.95 17.61; Cl121 4.76 6.50 18.27; H122 2.80 4.34 18.32"}, "run_times": ["search for the step's paths with the learned potential PET-MAD and D3(BJ) (122 atoms): 2,824 s on 16 vCPUs (AMD EPYC).", "starts for a second search with the learned potential PET-MAD and D3(BJ) (122 atoms): 255 s on 8 vCPUs (AMD EPYC).", "searches for saddles and their ends with a learned potential, and not DFT (122 atoms): 42 s on one shared H100.", "single points on a second search's paths with the learned potential PET-MAD and D3(BJ) (122 atoms): 178 s on 4 vCPUs (AMD EPYC).", "r²SCAN+rVV10 relaxation in VASP, with the learned potential PET-MAD choosing the steps, 9 runs (119 to 122 atoms): 324 to 1,307 s each on 32 vCPUs (AMD EPYC, Intel Xeon).", "r²SCAN+rVV10 single point in VASP, after a rough start in RPBE, 11 runs (119 to 122 atoms): 258 to 582 s each on 32 vCPUs (AMD EPYC, Intel Xeon).", "r²SCAN+rVV10 relaxation of a molecule in VASP, with the learned potential PET-MAD choosing the steps, 2 runs (2 to 3 atoms): 57 to 65 s each on 8 vCPUs (AMD EPYC).", "r²SCAN+rVV10 single point of a molecule in VASP, after a rough start in RPBE, 2 runs (2 to 3 atoms): 79 to 91 s each on 8 vCPUs (AMD EPYC).", "r²SCAN+rVV10 search for saddles and their ends in VASP, with the learned potential PET-MAD choosing the steps (122 atoms): 2,539 s on 32 vCPUs (Intel Xeon).", "search for the lowest product with the learned potential PET-MAD and D3(BJ) (122 atoms): 283 s on 16 vCPUs (AMD EPYC).", "first guesses at the step's saddles with the learned potential PET-MAD and D3(BJ) (122 atoms): 357 s on 16 vCPUs (AMD EPYC).", "relaxations with a learned potential, and not DFT (119 atoms): 41 s on one shared H100.", "checks of the proposed structures with the learned potential PET-MAD and D3(BJ) (122 atoms): 36 s on 8 vCPUs (Intel Xeon).", "relaxations with the learned potential PET-MAD and D3(BJ) (119 atoms): 37 s on 8 vCPUs (Intel Xeon).", "rev-vdW-DF2 single point in VASP, after a rough start in RPBE, 5 runs (119 to 122 atoms): 185 to 276 s each on 16 vCPUs (AMD EPYC).", "RPBE single point in VASP, after a rough start in RPBE, 5 runs (119 to 122 atoms): 169 to 285 s each on 16 vCPUs (AMD EPYC).", "HSE06-D3(BJ) single point in VASP, after a rough start in RPBE, 5 runs (119 to 122 atoms): 543 to 879 s each on 32 vCPUs (AMD EPYC, Intel Xeon).", "rev-vdW-DF2 single point of a molecule in VASP, after a rough start in RPBE, 2 runs (2 to 3 atoms): 37 to 48 s each on 8 vCPUs (AMD EPYC).", "RPBE single point of a molecule in VASP, after a rough start in RPBE, 2 runs (2 to 3 atoms): 24 to 26 s each on 8 vCPUs (AMD EPYC, Intel Xeon).", "HSE06-D3(BJ) single point of a molecule in VASP, after a rough start in RPBE, 2 runs (2 to 3 atoms): 31 to 37 s each on 8 vCPUs (AMD EPYC).", "r²SCAN+rVV10 force constants by finite differences in VASP, 4 runs (119 to 122 atoms): 4,105 to 10,505 s each on 32 vCPUs (AMD EPYC).", "r²SCAN+rVV10 force constants by finite differences in VASP, 2 runs (2 to 3 atoms): 359 to 463 s each on 8 vCPUs (AMD EPYC)."]}